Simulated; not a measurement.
{"formula": "Ca2Ac3NpN6", "space_group": "P-1", "property": "refractive index and optical absorption", "method": {"name": "r²SCAN by independent particles, moved to HSE06's gap, without excitons, local fields, phonons or spin–orbit coupling", "program": "dft"}, "notes": ["Optical spectrum by independent particles, in the DFT code with r²SCAN, without excitons, local fields, phonons or spin–orbit coupling. Every transition is moved up by 1.04 eV, which makes the least direct gap 1.12 eV, as in HSE06. That is also its band gap.", "Coordinates of k are in the reciprocal axes of the conventional cell.", "The remaining notes are on the crystal's structure and ground state.", "A partly filled 5f shell has several states in r²SCAN, and a calculation can end in one that is up to 0.1 eV per atom above the lowest, with another gap and another ranking of the magnetic orders. An order of the 5f electrons can distort a crystal far more here than it really does: in our tests it strained a cubic one by 3.5%.", "The ground state's moments on neptunium are the spins alone, without the orbital moments that spin–orbit coupling brings. The real moments on neptunium, and their order, may be quite different, or they may vanish.", "r²SCAN puts the filled 5f levels of neptunium too high and the empty ones too low, so the real gap may be much wider than r²SCAN's.", "r²SCAN can choose the wrong magnetic order, or give one to a crystal that really has none."], "caution": "Some of these results are doubtful; see the notes after them.", "structure": {"cell": {"a": 6.323, "b": 6.427, "c": 6.446, "alpha": 70.62, "beta": 60.75, "gamma": 80.3}, "sites": [["Ca", "2i", 0.3292, 0.4978, 0.8437], ["Ac", "1a", 0, 0, 0], ["Ac", "2i", 0.3363, 0.9994, 0.3323], ["Np", "1g", 0, 0.5, 0.5], ["N", "2i", 0.0035, 0.2483, 0.2686], ["N", "2i", 0.2682, 0.305, 0.5704], ["N", "2i", 0.3183, 0.7452, 0.1099]], "relaxed_in": "r²SCAN", "starting_structure": "a calculated one from the Alexandria database"}, "values": {"refractive_index_at_589_nm": null, "onset_of_direct_absorption_at_1_per_μm_eV": null}, "ground_state": {"method": "r²SCAN", "program": "dft", "energy_above_hull_meV_per_atom": 80, "magnetic_order": "ferromagnetic", "kind_of_order_is_decided_in_this_method": false}, "notes_on_the_results": {"notes": ["The unshifted direct gap is under 0.15 eV. The dipoles grow as one over that gap, and a shift doesn't shrink them, so the absorption near the edge can be far too high. So none of the figures in these notes is given as a value.", "The transition across r²SCAN's least direct gap, at the zone-boundary point k = (0, 0.5, 0.5), is weak: its Kane energy 2|p|²/m is 0.38 eV, as a mean over polarisations. No transition at that point up to 3.0 eV higher has a mean Kane energy of 1 eV.", "Averaged over polarisations, absorption reaches 1 per μm (10⁴ cm⁻¹) at 1.12 eV, which is at the band gap of 1.12 eV, and 10 per μm at 2.69 eV. At 589 nm (2.10 eV) it is 5.7 per μm.", "Some polarisation reaches 1 per μm at 1.12 eV, and at 1.96 eV all of them do, a spread of 0.84 eV. The first polarisation lies at 22° from b and the last at 35° from a, 86° apart.", "Up to 8 eV, the mean ε₂, smoothed by 0.1 eV, has peaks of 2.5 at 1.2 eV and 6.3 at 4.4 eV.", "With the ions held, the mean permittivity is 7.78 in the static limit, for a long-wave index of 2.79 and a birefringence of 0.356. At 589 nm the mean refractive index is 2.76 (2.45 at 18° from b, 2.80 at 47° from c and 3.03 at 30° from a), with a birefringence of 0.581. That photon's energy lies above the direct gap, so the index there is the real part of a complex one, and can change fast with the wavelength. The mean index rises by 0.1238 from 656 to 486 nm, for an Abbe number of 14.2, which doesn't count, since the crystal absorbs at or near those wavelengths.", "Sunlight (AM1.5G) offers 43.9 mA/cm² above the band gap of 1.12 eV, of which a film 500 nm thick on a mirror, with no reflection at its front, absorbs 43.7. With only the radiative loss of a perfect absorber with that gap, the film's efficiency would be 33.2%.", "The shift exceeds the gap that it corrects, so the strength of the absorption near the edge is uncertain. In a magnet one shift for all transitions is crude, and those within an ion's own shell, which colour many such crystals, are missing. With Np, spin–orbit coupling could lower the edge by anything from almost nothing to about 1.2 eV, and no value from this spectrum is corrected for that. If p, d or f levels of Np form a band edge, spin–orbit coupling mixes them, which can brighten a weak or forbidden transition, though not one that parity forbids, and can shrink the spread between polarisations. r²SCAN misplaces the f levels of Np, so the transitions from or to them are unreliable.", "The remaining notes are on the crystal's structure and ground state.", "The crystal's relaxation began in space group C2/m with 12 atoms in the primitive cell, and didn't keep that symmetry.", "The magnetic order is undecided, since the lowest states are too close to rank with confidence."], "on_the_method": {"known_error": "Our tests don't cover a spectrum that fails its checks."}}, "run_times": {"this_property": ["HSE06 single point with band energies, 2 runs (12 atoms, 48 k-points, bands at 5 k-points, spin-polarised): 5.2 to 6.0 min each on 32 vCPUs (AMD EPYC).", "PBEsol+U single point, 2 runs (12 atoms, 18 k-points, spin-polarised): 7 to 30 s each on 4 vCPUs (AMD EPYC).", "PBEsol+U search for the lowest filling of the orbitals (12 atoms, 18 k-points, spin-polarised, light settings): 59 s on 4 vCPUs (AMD EPYC).", "r²SCAN single point with independent-particle optics, 2 runs (12 atoms, 210 k-points, spin-polarised): 80 s (1 k-point for the optics, 73 empty bands) and 16 min (102 empty bands, k·p interpolation between the k-points) on 16 vCPUs (AMD EPYC).", "Together these used 11 vCPU-hours."]}}